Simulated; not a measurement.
{"formula": "LaY2In", "space_group": "Immm", "property": "orbital make-up of the electronic states", "method": {"name": "r²SCAN, with Löwdin's projections of the states", "program": "our DFT code", "known_error": "In our tests on 61 crystals, our DFT code and VASP agreed within 0.05 eV on a centre and 1 point on a share nine times in ten, but another choice of orbitals often changes a share by 10 to 60% of itself, and typically moves a centre by 0.1 eV, or by 0.3 for an early metal's d and 0.7 for a metal's p."}, "notes": ["Our DFT code projects the states on free atoms' orbitals, made orthogonal by Löwdin's method, and our own script averages over energy, so counts and shares are approximate.", "A shell's centre is the mean energy of the middle 80% of its filled states, over all its element's atoms, and its marks are the means around their 10% and 90% points. Its count includes its share of the bonds, so a formally empty shell has one too.", "Energies are from the Fermi level, and states are counted down to −12 eV, or −17 for La 5d, Y 4d, In 5s and In 5p. A shell may have gaps between its marks, so its centre is a mean and needn't be a level. Weight in a distant band can pull a mark far out, and the centre too.", "Densities of states are of both spins, and are converged to about 5%, except beside narrow peaks and in dips. Those at the Fermi level are averaged over about 0.1 eV, so beside a steep edge they take in its tail.", "The rest of the states lies in shells that aren't named, such as most elements' outer s, or in no orbital, as between the atoms. Most metals' empty p shells aren't projected on, so their neighbours' counts and shares take in part of that weight.", "The d shells of La and Y are wide enough to take in part of the neighbours' states, so their weight in the filled states and at the Fermi level can be too high.", "The f shell of La is empty in the free atom, so its count is mixed in from other states, and its weight in the filled states and at the Fermi level depends much on the projection.", "These states are calculated without spin–orbit coupling, which would split In 5p."], "values": {"filled_shells": {"La 5d": {"electrons_per_atom": 2.3, "centre_eV": -1.16, "lower_mark_eV": -3.7, "upper_mark_eV": -0.2}, "La 4f": {"electrons_per_atom": 0.1, "centre_eV": -0.76, "lower_mark_eV": -2.3, "upper_mark_eV": -0.1}, "Y 4d": {"electrons_per_atom": 1.9, "centre_eV": -0.98, "lower_mark_eV": -3.0, "upper_mark_eV": -0.2}, "In 5s": {"electrons_per_atom": 1.2, "centre_eV": -5.55, "lower_mark_eV": -6.3, "upper_mark_eV": -3.5}, "In 5p": {"electrons_per_atom": 2.2, "centre_eV": -1.64, "lower_mark_eV": -3.0, "upper_mark_eV": -0.4}}, "states_at_the_fermi_level_per_eV_per_atom": 1.13, "mean_states_per_eV_per_atom_in_ranges_from_the_fermi_level": {"−1.5 to 0 eV": 1.04, "−0.3 to 0 eV": 1.2, "0 to 0.3 eV": 1.07, "0 to 1.5 eV": 1.19}, "shares_at_the_fermi_level_percent": {"Y 4d": 49, "La 5d": 27, "In 5p": 11, "La 4f": 3, "the rest": 10}, "states_at_the_fermi_level_per_eV_per_atom_of_its_element": {"La 5d": 1.24, "La 4f": 0.12, "Y 4d": 1.11, "In 5s": 0.011, "In 5p": 0.5}}, "structure": {"cell": {"a": 3.911, "b": 5.625, "c": 11.653}, "sites": [["La", "2a", 0, 0, 0], ["Y", "4j", 0.5, 0, 0.2824], ["In", "2c", 0.5, 0.5, 0]], "relaxed_in": "r²SCAN", "starting_structure": "a calculated one from the Alexandria database"}, "ground_state": {"method": "r²SCAN", "program": "our DFT code", "energy_above_hull_meV_per_atom": 73, "magnetic_order": "none"}, "notes_on_the_results": {"notes": ["Within 1.5 eV of the Fermi level the density of states, per eV and atom and averaged over about 0.1 eV, is highest (1.93) at the upper end of that range. Within 1.5 eV of the Fermi level it is lowest (0.57) at +0.45 eV."]}, "run_times": {"this_property": ["Our DFT code, r²SCAN single point with density of states (4 atoms, 10×10×10 k-mesh, 18×18×18 k-mesh for the density of states): 12 s on 16 vCPUs (AMD EPYC)."]}}